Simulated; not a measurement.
{"formula": "TaRhGa", "space_group": "P-6m2", "property": "plasma frequency and Fermi velocity", "method": {"name": "r²SCAN", "program": "The DFT code and BoltzTraP2 26.3.1", "known_error": "In our tests on 28 metals, its plasma frequencies missed the measured ones by 13% in the median and were mostly too high, most of all in the magnets Fe and FeSn, at 1.7 and 2.6 times the measured."}, "notes": ["BoltzTraP2 interpolated the bands from 324 irreducible k-points. The sums over the Fermi surface are at 300 K, without spin–orbit coupling. The plasma frequency is Drude's, unscreened. All electrons are taken to have one mean free path λ, which isn't calculated. Correlations that make electrons heavier are left out."], "caution": "The crystal's structure or ground state is in some doubt; see the notes after the results.", "values": {"plasma_frequency_eV": 5.79, "rms_fermi_velocity_1e5_m_per_s": 7.08, "resistivity_times_mean_free_path_1e-16_ohm_m2": 10.5, "lowest_plasma_frequency_eV": 4.81, "highest_plasma_frequency_eV": 7.36, "resistivity_times_mean_free_path_along_best_axis_1e-16_ohm_m2": 6.34, "resistivity_times_mean_free_path_along_worst_axis_1e-16_ohm_m2": 15.6}, "structure": {"cell": {"a": 4.315, "c": 2.823}, "sites": [["Ta", "1a", 0, 0, 0], ["Rh", "1d", "1/3", "2/3", 0.5], ["Ga", "1f", "2/3", "1/3", 0.5]], "relaxed_in": "r²SCAN", "starting_structure": "a calculated one from the Alexandria database"}, "ground_state": {"method": "r²SCAN", "program": "dft", "energy_above_hull_meV_per_atom": 60, "magnetic_order": "none"}, "notes_on_the_results": {"notes": ["The plasma frequency is 4.81 eV in the ab plane and 7.36 along c, with a root mean square of 5.79. On their own k-mesh, these sums have 0.39 states per eV and atom at the Fermi level.", "The resistivity times λ is 15.6 × 10⁻¹⁶ Ω m² in the ab plane and 6.34 along c, with a harmonic mean of 10.5.", "The remaining notes are on the crystal's structure and ground state.", "Another structure of this formula, one from OQMD in space group P-62m, lies 32 meV per atom below the crystal."]}, "run_times": {"this_property": ["r²SCAN single point with band energies, 3 runs (3 atoms, 1,134 k-points): from 13 s (bands at 144 k-points) to 16 s (bands at 320 k-points) on 4 vCPUs (Intel Xeon), summing to 42 s.", "BoltzTraP2, band interpolation and Boltzmann transport, 2 runs (3 atoms, 4 bands): 7 s (144 irreducible k-points) and 7 s (324 irreducible k-points) on 4 vCPUs (AMD EPYC).", "Together these used 3.7 vCPU-minutes."]}}